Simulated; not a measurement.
{"formula": "CaAg2GeSe4", "space_group": "Pmn2_1", "property": "effective masses", "method": {"name": "r²SCAN+rVV10 without spin–orbit coupling or phonons, as the bare bands' conductivity masses, averaged over each edge's carriers at 300 K", "program": "The DFT code and BoltzTraP2 26.3.1", "known_error": "In our tests against HSE06 with spin–orbit coupling, r²SCAN's mean masses were 8% off for the electrons of 12 semiconductors and 13% off for the holes of nine, which were mostly too light."}, "notes": ["A carrier's mass is the harmonic mean over directions.", "The distance to the next band is the least at one k-point, among the states within 0.1 eV of the edge.", "The remaining notes are on the crystal's structure and ground state.", "r²SCAN+rVV10 puts Cu's and Ag's filled d levels too high, so such a compound's gap is typically 0.6 to 1.1 eV too narrow, and can close."], "values": {"electron_mass_mₑ": 0.21, "electron_masses_by_direction_mₑ": {"along c": 0.18, "along b": 0.22, "along a": 0.24}, "electron_density_of_states_mass_mₑ": 0.2, "effective_density_of_conduction_states_at_300_K_per_cm3": 2.3e+18, "conduction_bottom_at": "Γ", "distance_to_the_next_conduction_band_eV": 0.82, "hole_mass_mₑ": 1.5, "hole_masses_by_direction_mₑ": {"along c": 1.0, "along a": 1.6, "along b": 2.5}, "hole_density_of_states_mass_mₑ": 2.7, "effective_density_of_valence_states_at_300_K_per_cm3": 1.1e+20, "valence_top_at": "Γ", "distance_to_the_next_valence_band_eV": 0.0}, "structure": {"cell": {"a": 8.954, "b": 7.147, "c": 6.725}, "sites": [["Ag", "4b", 0.2394, 0.2105, 0], ["Ca", "2a", 0, 0.3252, 0.442], ["Ge", "2a", 0, 0.6926, 0.988], ["Se", "2a", 0, 0.3779, 0.8753], ["Se", "2a", 0, 0.7106, 0.3391], ["Se", "4b", 0.215, 0.8502, 0.8775]], "relaxed_in": "r²SCAN+rVV10", "starting_structure": "a calculated one from the Alexandria database"}, "ground_state": {"method": "r²SCAN+rVV10", "program": "dft", "energy_above_hull_meV_per_atom": 79, "magnetic_order": "none"}, "run_times": {"this_property": ["r²SCAN+rVV10 single point with band energies, 6 runs (16 atoms, 24 k-points): from 12 s (bands at 30 k-points) to 2.3 min (bands at 320 k-points) on 16 vCPUs, summing to 6.5 min.", "BoltzTraP2, band interpolation and Boltzmann transport (16 atoms, 5 bands, 527 irreducible k-points): 11 s on 4 vCPUs (AMD EPYC).", "Together these used 1.7 vCPU-hours."]}}